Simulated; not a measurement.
{"formula": "La8CoPd2", "space_group": "C2/m", "property": "plasma frequency and Fermi velocity", "method": {"name": "r²SCAN", "program": "The DFT code and BoltzTraP2 26.3.1", "known_error": "In our tests on 28 metals, its plasma frequencies missed the measured ones by 13% in the median and were mostly too high, most of all in the magnets Fe and FeSn, at 1.7 and 2.6 times the measured."}, "notes": ["BoltzTraP2 interpolated the bands from 3597 irreducible k-points. The sums over the Fermi surface are at 300 K, without spin–orbit coupling. The plasma frequency is Drude's, unscreened. All electrons are taken to have one mean free path λ, which isn't calculated. Correlations that make electrons heavier are left out.", "These are the figures of the magnetic order that is given, and can change much with that order.", "The remaining notes are on the crystal's structure and ground state.", "r²SCAN puts the magnetic metals Cr, Fe and Co too low in energy beside many of their compounds, so one that has been made can seem unstable, most of all where that element is among its competing phases.", "r²SCAN can give a metal moments that are too large, or that the real one lacks, and can choose the wrong order."], "structure": {"cell": {"a": 19.218, "b": 3.957, "c": 9.271, "beta": 94.43}, "sites": [["La", "4i", 0.0939, 0, 0.5377], ["La", "4i", 0.1566, 0, 0.9813], ["La", "4i", 0.2801, 0, 0.6633], ["La", "4i", 0.4904, 0, 0.8089], ["Co", "2a", 0, 0, 0], ["Pd", "4i", 0.3298, 0, 0.2622]], "relaxed_in": "r²SCAN", "starting_structure": "a calculated one from the Alexandria database"}, "values": {"plasma_frequency_eV": 2.07, "rms_fermi_velocity_1e5_m_per_s": 2.54, "resistivity_times_mean_free_path_1e-16_ohm_m2": 31.2, "lowest_plasma_frequency_eV": 1.81, "highest_plasma_frequency_eV": 2.36, "resistivity_times_mean_free_path_along_best_axis_1e-16_ohm_m2": 24.7, "resistivity_times_mean_free_path_along_worst_axis_1e-16_ohm_m2": 39.1, "spin_polarisation_of_current_percent": 16}, "ground_state": {"method": "r²SCAN", "program": "dft", "energy_above_hull_meV_per_atom": 42, "magnetic_order": "ferromagnetic", "kind_of_order_is_decided_in_this_method": false}, "notes_on_the_results": {"notes": ["The plasma frequency is 2.36 eV along b, 2.01 at 5° from a and 1.81 at 5° from the normal to the ab plane, with a root mean square of 2.07.", "The resistivity times λ is 24.7 × 10⁻¹⁶ Ω m² along b, 33.0 at 10° from a and 39.1 at 10° from the normal to the ab plane, with a harmonic mean of 31.2.", "The mean plasma frequency is 1.58 eV for the majority spin and 1.34 eV for the minority spin, which add in squares. In these sums the two spins have 0.47 and 0.35 states per eV and atom, with root-mean-square velocities of 2.56 and 2.50 × 10⁵ m/s. With one relaxation time, the current's spin polarisation is 16%, in favour of the majority spin."]}, "run_times": {"this_property": ["r²SCAN single point with band energies, 16 runs (11 atoms, 270 k-points, spin-polarised): from 84 s (bands at 69 k-points) to 2.2 min (bands at 600 k-points) on 16 vCPUs (AMD EPYC), summing to 32 min.", "BoltzTraP2, band interpolation and Boltzmann transport, 4 runs (11 atoms): from 4 s (16 bands, 69 irreducible k-points) to 10 s (17 bands, 1,278 irreducible k-points) on 4 vCPUs (AMD EPYC), summing to 24 s.", "BoltzTraP2, band interpolation and Boltzmann transport (11 atoms, 17 bands, 3,597 irreducible k-points): 41 s on 32 vCPUs (AMD EPYC).", "Together these used 8.8 vCPU-hours."]}}